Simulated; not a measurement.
{"formula": "AgInSeS", "space_group": "Cc", "property": "point defect", "of": {"defect": "F on Se's site"}, "method": {"name": "HSE06 supercell at one k-point, with the atoms held where r²SCAN+rVV10 left them after a search in PBEsol, and corrected for its size", "program": "VASP 6.6.1, with our DFT code for the band gap and the permittivities, and pydefect 0.10.1 for the correction", "known_error": "Twenty donors' levels were 0.13 eV from measured ones on average, but the eight deeper than 0.1 eV were 0.3 off and the worst 1.2."}, "notes": ["Charges from +1 to −1 were calculated, in a supercell of 48 atoms whose images lie 11.1 Å apart. There, at one mean-value k-point, away from Γ, VASP relaxed nine defect structures with PBEsol, and then, with r²SCAN+rVV10, the best at each charge that the defect held. A relaxation stops, often at its first step in the second functional, once it is predicted to gain under 4 meV more in the first or 8 meV in the second, and that gain is counted. One that runs out of steps may have up to 50 meV left. The size correction (after Kumagai and Oba) uses a static permittivity of 10.2 to 11.0 by axis.", "Only the nearest neighbours are listed, so longer bonds may be left out.", "A shallow level's depth isn't the hybrid's own, since the model takes its mass and permittivity from the study in r²SCAN.", "The remaining notes are on the crystal's structure and ground state.", "r²SCAN+rVV10 puts Cu's and Ag's filled d levels too high, so such a compound's gap is typically 0.6 to 1.1 eV too narrow, and can close."], "structure": {"cell": {"a": 8.453, "b": 8.481, "c": 7.111, "beta": 126.01}, "sites": [["Ag", "4a", 0, 0.1519, 0], ["In", "4a", 0.0113, 0.3753, 0.504], ["Se", "4a", 0.1328, 0.1187, 0.746], ["S", "4a", 0.1329, 0.3884, 0.2602]], "relaxed_in": "r²SCAN+rVV10", "starting_structure": "a calculated one from the Open Quantum Materials Database"}, "values": {"host_band_gap_eV": 1.22, "stable_charges": [1, 0], "transition_levels": [{"charges": "+1/0", "above_valence_band_eV": 1.21, "below_conduction_band_eV": 0.01, "kind": "shallow donor"}]}, "ground_state": {"method": "r²SCAN+rVV10", "program": "our DFT code", "energy_above_hull_meV_per_atom": 5, "magnetic_order": "none"}, "notes_on_the_results": {"notes": ["VASP then ran HSE06 on three of the defect's structures and on the perfect cell, with the atoms held. Those are the states that were stable in r²SCAN or might become so, and the hybrid hasn't tested any other charge. The valence-band top is the perfect cell's highest level, moved by r²SCAN's step from its k-point to the true top, and the gap of 1.2 eV is HSE06's by our DFT code.", "As the Fermi level rises through the gap, the defect's charge goes from +1 to 0. (+1/0) is shallow: no deeper state of its electron was found, and a hydrogen-like model with a calculated band mass of 0.12 free-electron masses binds it by roughly 0.015 eV. No negative state was found to be stable in the gap (though the crossing (+1/−1) lies only 0.21 eV inside the conduction band).", "Counting from the valence-band top, the study from r²SCAN+rVV10's energies, in the same gap, has (+1/0) shallow, about 0.015 eV from the conduction-band bottom by a hydrogen-like model.", "At a charge of +1, it has 2 In at 2.16 Å, where Se had 2 In at 2.59 Å and 2 Ag at 2.64 to 2.70 Å (of which 2 Ag are now 3.67 to 3.96 Å away), and lies 1.0 Å off the site."]}, "run_times": {"this_property": ["Our DFT code, r²SCAN single point, 2 runs (8 atoms): 11 s (48 k-points) and 23 s (200 k-points) on 4 vCPUs (AMD EPYC).", "Our DFT code, r²SCAN single point with band energies (8 atoms, 120 k-points, bands at 172 k-points): 20 s on 16 vCPUs (AMD EPYC).", "Our DFT code, r²SCAN single point with band energies, 2 runs (8 atoms): 12 s (100 k-points, bands at 4 k-points) and 19 s (120 k-points, bands at 5 k-points) on 4 vCPUs (AMD EPYC).", "Our DFT code, HSE06 single point with band energies (8 atoms, 75 k-points, bands at 1 k-point): 78 s on 16 vCPUs (AMD EPYC).", "Our DFT code, r²SCAN DFPT Γ-point phonons, permittivity and Born charges with their ground state (8 atoms, 200 k-points, further k-points of its own for the field's response): 2.6 min on 16 vCPUs (AMD EPYC).", "pydefect, finite-size charge corrections, 11 runs: 2 to 4 s each on 4 vCPUs, summing to 30 s.", "Its runs, timed or not, include those on the perfect crystal, and the semilocal search for the defect's structures."]}}